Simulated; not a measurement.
{"formula": "MnCoRh2", "space_group": "P4/mmm", "property": "plasma frequency and Fermi velocity", "method": {"name": "r²SCAN", "program": "The DFT code and BoltzTraP2 26.3.1", "known_error": "In our tests on 28 metals, its plasma frequencies missed the measured ones by 13% in the median and were mostly too high, most of all in the magnets Fe and FeSn, at 1.7 and 2.6 times the measured."}, "notes": ["BoltzTraP2 interpolated the bands from 828 irreducible k-points. The sums over the Fermi surface are at 300 K, without spin–orbit coupling. The plasma frequency is Drude's, unscreened. All electrons are taken to have one mean free path λ, which isn't calculated. Correlations that make electrons heavier are left out.", "These are the figures of the magnetic order that is given, and can change much with that order.", "The remaining notes are on the crystal's structure and ground state.", "r²SCAN puts the magnetic metals Cr, Fe and Co too low in energy beside many of their compounds, so one that has been made can seem unstable, most of all where that element is among its competing phases.", "r²SCAN can give a metal moments that are too large, or that the real one lacks, and can choose the wrong order."], "caution": "The crystal's structure or ground state is in some doubt; see the notes after the results.", "values": {"plasma_frequency_eV": 5.47, "rms_fermi_velocity_1e5_m_per_s": 4.96, "resistivity_times_mean_free_path_1e-16_ohm_m2": 9.54, "lowest_plasma_frequency_eV": 5.29, "highest_plasma_frequency_eV": 5.8, "resistivity_times_mean_free_path_along_best_axis_1e-16_ohm_m2": 8.12, "resistivity_times_mean_free_path_along_worst_axis_1e-16_ohm_m2": 10.5, "spin_polarisation_of_current_percent": 28}, "structure": {"cell": {"a": 4.255, "c": 3}, "sites": [["Mn", "1a", 0, 0, 0], ["Co", "1c", 0.5, 0.5, 0], ["Rh", "2e", 0, 0.5, 0.5]], "relaxed_in": "r²SCAN", "starting_structure": "a calculated one from the Alexandria database"}, "ground_state": {"method": "r²SCAN", "program": "dft", "energy_above_hull_meV_per_atom": 20, "magnetic_order": "ferromagnetic"}, "notes_on_the_results": {"notes": ["The plasma frequency is 5.29 eV in the ab plane and 5.80 along c, with a root mean square of 5.47.", "The resistivity times λ is 10.5 × 10⁻¹⁶ Ω m² in the ab plane and 8.12 along c, with a harmonic mean of 9.54.", "The mean plasma frequency is 4.38 eV for the majority spin and 3.27 eV for the minority spin, which add in squares. In these sums the two spins have 0.20 and 0.43 states per eV and atom, with root-mean-square velocities of 7.03 and 3.60 × 10⁵ m/s. With one relaxation time, the current's spin polarisation is 28%, in favour of the majority spin.", "The remaining notes are on the crystal's structure and ground state.", "The crystal's relaxation moved far from the starting structure.", "The ground state leaves out spin–orbit coupling, which is strong on Rh, and can change or remove the moments, and with them the order and any gap."]}, "run_times": {"this_property": ["r²SCAN single point with band energies (4 atoms, 3,630 k-points, bands at 135 k-points, spin-polarised): 59 s on 4 vCPUs (Intel Xeon).", "r²SCAN single point with band energies, 4 runs (4 atoms, 3,630 k-points, spin-polarised): from 20 s (bands at 320 k-points) to 39 s (bands at 336 k-points) on 16 vCPUs (Intel Xeon), summing to 1.7 min.", "BoltzTraP2, band interpolation and Boltzmann transport, 3 runs (4 atoms, 14 bands): from 27 s (135 irreducible k-points) to 36 s (336 irreducible k-points) on 4 vCPUs (Intel Xeon), summing to 91 s.", "Together these used 37 vCPU-minutes."]}}